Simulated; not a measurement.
{"formula": "MnAm2SbO7", "space_group": "Imma", "property": "Mössbauer parameters", "of": {"nucleus": "121Sb"}, "method": {"name": "r²SCAN", "program": "dft", "known_error": "In our tests its isomer shifts missed 16 measured ones by 0.5 mm/s on average, and its quadrupole couplings missed 83 measured ones of various elements, three of them Sb's, by 10% in the median."}, "notes": ["The parameters are for atoms at rest. Velocities are for the γ ray of 37.13 keV. They are calculated without the U, on the structure and in the magnetic order that r²SCAN+U gave. The coupling is eQVzz, for the ground level's tabulated quadrupole moment Q of −543 mb (Stone, IAEA, INDC(NDS)-0833, 2021).", "The hyperfine field rests on the calculated magnetic order, leaves out its orbital and dipolar parts, and isn't given as a value. At Sb in Pd₂MnSb it was 15% too large (Phys. Rev. C 13, OSTI 7362589).", "The isomer shift is against InSb, from the density at the nucleus by a straight line that is fitted to the measured shifts of 16 sites. In our tests that line put InSb itself at +0.47 mm/s, and not at zero. How well it ranks similar crystals hasn't been tested.", "Spin–orbit coupling is left out, which can move the gradients at and beside Am and Sb. In our tests it moved some heavy elements' by next to nothing, and Bi's in Bi₂Se₃ by over half.", "The gradients are those of the magnetic state, whose order, uneven filling of the orbitals or slight distortion can give a site a gradient or an asymmetry that the structure's symmetry forbids.", "The remaining notes are on the crystal's structure and ground state.", "Nearly all the compounds of Am from which the hull is built are copies of like elements' compounds, so a missing competing phase is likelier than usual.", "A partly filled 5f shell has several states in r²SCAN, and a calculation can end in one that is up to 0.1 eV per atom above the lowest, with another gap and another ranking of the magnetic orders. In our tests against measurement, r²SCAN bound trivalent americium too weakly, by about 0.8 eV for each Am atom, and tetravalent by 0.4. So it can make americium divalent where it really isn't.", "The ground state's moments on americium are the spins alone, without the orbital moments that spin–orbit coupling brings. In trivalent americium, the usual kind, the orbital moment cancels the spin, so americium may really have no moment.", "r²SCAN puts the filled 5f levels of americium too high and the empty ones too low, which can close a gap, and then makes its magnetic order unreliable.", "r²SCAN+U can choose the wrong magnetic order, or give one to a crystal that really has none."], "caution": "The crystal's structure or ground state is in some doubt; see the notes after the results.", "structure": {"cell": {"a": 7.216, "b": 7.517, "c": 10.443}, "sites": [["Mn", "4c", 0.25, 0.25, 0.25], ["Am", "4a", 0, 0, 0], ["Am", "4d", 0.25, 0.25, 0.75], ["Sb", "4b", 0, 0, 0.5], ["O", "4e", 0, 0.25, 0.1653], ["O", "4e", 0, 0.25, 0.5705], ["O", "4e", 0, 0.25, 0.8771], ["O", "16j", 0.203, 0.0319, 0.3751]], "relaxed_in": "r²SCAN+U (U = 1.7 eV on Mn)", "starting_structure": "a guess, made by putting other elements into another crystal's structure, with its cell estimated from like compounds, by learned potentials and a fit to DFT's volumes"}, "values": {"sites": {"Sb": {"isomer_shift_mm_per_s": 7.49, "quadrupole_coupling_mm_per_s": -6.08, "Vzz_1e21_V_per_m2": 13.9, "asymmetry": 0.38, "Vzz_axis": "along b", "contact_hyperfine_field_T": null}}}, "ground_state": {"method": "r²SCAN+U", "program": "dft", "energy_above_hull_meV_per_atom": 16, "magnetic_order": "ferromagnetic", "kind_of_order_is_decided_in_this_method": false}, "notes_on_the_results": {"notes": ["At Sb the calculation gives a contact hyperfine field of +47.0 T, counted as positive along the crystal's net spin moment.", "By Löwdin's projections, Sb's valence shell holds 0.98 s and 1.75 p electrons, of which the p orbital along the axis of Vzz holds 0.58 electrons, and the two across it 0.59 each on average. These counts move charge from anions to cations, so they compare only between sites with like neighbours, and to about 0.03 electron. In our tests an imbalance of under 0.2 electron followed the gradient poorly. In a few test crystals an s electron was worth about −19 mm/s of shift, and a p electron +1.", "The remaining notes are on the crystal's structure and ground state.", "The electrons with a U may settle in several states, and this is the lowest that a search found in this cell.", "The crystal comes out as a metal with its U, which suits insulators: a U favours moments, and an order of charges or orbitals that would open a gap can be missed."]}, "run_times": {"this_property": ["r²SCAN single point (22 atoms, 45 k-points, spin-polarised): 58 s on 4 vCPUs (Intel Xeon).", "r²SCAN single point, 2 runs (22 atoms, 7×7×7 k-mesh, spin-polarised): 74 s to 2.1 min each on 16 vCPUs (Intel Xeon).", "r²SCAN single point with electric field gradients, 2 runs (22 atoms, spin-polarised): 94 s (7×7×7 k-mesh) and 97 s (9×9×9 k-mesh) on 16 vCPUs.", "Together these used 1.8 vCPU-hours."]}}